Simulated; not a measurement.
{"formula": "RbLi3Cd4F12", "space_group": "Im-3", "property": "Bader charges", "method": {"name": "r²SCAN, with Bader's analysis of the density", "program": "our DFT code", "known_error": "In our tests on over 100 crystals, our DFT code's and VASP's mean charges of an element differed by 0.01 e in the median, and by about 0.3 e at most, in perchlorates, where our DFT code's match a calculation with all the electrons."}, "notes": ["A Bader charge is not an oxidation state: in a salt it's usually smaller, and in an alloy it also counts how the atoms share the space.", "Our own script averages the atoms' charges, and gives any maximum of the density on a bond between two like atoms of a non-metal or metalloid to those atoms.", "The remaining notes are on the crystal's structure and ground state.", "The gap of a halide in r²SCAN is typically 25 to 35% too narrow, by our tests."], "values": {"mean_charges_e": {"Rb": 0.89, "Li": 0.93, "Cd": 1.5, "F": -0.8}, "mean_basin_volumes_Å3": {"Rb": 21.5, "Li": 3.6, "Cd": 14.1, "F": 15.1}}, "structure": {"cell": {"a": 8.139}, "sites": [["Rb", "2a", 0, 0, 0], ["Li", "6b", 0, 0.5, 0.5], ["Cd", "8c", 0.25, 0.25, 0.25], ["F", "24g", 0, 0.1656, 0.3233]], "relaxed_in": "r²SCAN", "starting_structure": "a calculated one from the Alexandria database"}, "ground_state": {"method": "r²SCAN", "program": "our DFT code", "energy_above_hull_meV_per_atom": 72, "magnetic_order": "none"}, "run_times": {"this_property": ["Our DFT code, r²SCAN single point with Bader charges (20 atoms, 6×6×6 k-mesh): 23 s on 4 vCPUs (Intel Xeon)."]}}